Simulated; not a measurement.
{"formula": "Sr2Au4ZnGe3", "space_group": "P-4m2", "property": "Mössbauer parameters", "of": {"nucleus": "197Au"}, "method": {"name": "r²SCAN", "program": "dft", "known_error": "Those of linear gold(I) were 11 to 38% too small, and those of square-planar gold(III) up to 1.9 mm/s off, most of all where the measured one is near zero."}, "notes": ["Spin–orbit coupling is left out, which can move the gradients at and beside Au. In our tests it moved some heavy elements' by next to nothing, and Bi's in Bi₂Se₃ by over half.", "The line was fitted to shifts from −1.47 to +2.45 mm/s, so one outside that range may be further off."], "caution": "Some of these results are doubtful; see the notes after them.", "values": {"sites": {"Au1": {"isomer_shift_mm_per_s": null, "quadrupole_splitting_mm_per_s": -0.31, "Vzz_1e21_V_per_m2": -2.88, "asymmetry": 0, "Vzz_axis": "along c"}, "Au2": {"isomer_shift_mm_per_s": null, "quadrupole_splitting_mm_per_s": -0.19, "Vzz_1e21_V_per_m2": -1.77, "asymmetry": 0, "Vzz_axis": "along c"}, "Au3": {"isomer_shift_mm_per_s": null, "quadrupole_splitting_mm_per_s": 1.58, "Vzz_1e21_V_per_m2": 14.8, "asymmetry": 0.25, "Vzz_axis": "at right angles to c"}}}, "structure": {"cell": {"a": 4.497, "c": 10.518}, "sites": [["Sr", "2g", 0, 0.5, 0.2471], ["Au", "1a", 0, 0, 0], ["Au", "1b", 0.5, 0.5, 0], ["Au", "2g", 0, 0.5, 0.6256], ["Zn", "1c", 0.5, 0.5, 0.5], ["Ge", "1d", 0, 0, 0.5], ["Ge", "2g", 0, 0.5, 0.8683]], "relaxed_in": "r²SCAN", "starting_structure": "a calculated one from the Alexandria database"}, "ground_state": {"method": "r²SCAN", "program": "dft", "energy_above_hull_meV_per_atom": 2, "magnetic_order": "none"}, "notes_on_the_results": {"notes": ["The parameters are for atoms at rest. Velocities are for the γ ray of 77.3 keV. The splitting has the sign of eQVzz, for the ground level's tabulated quadrupole moment Q of +547 mb (Stone, IAEA, INDC(NDS)-0833, 2021). A site's number counts its element's sites in the structure's order.", "At Au1 the isomer shift comes out as +2.46 mm/s.", "At Au2 the isomer shift comes out as +2.42 mm/s.", "At Au2, a coarser mesh of k-points changes the quadrupole splitting by 0.03 mm/s.", "At Au3 the isomer shift comes out as +4.39 mm/s.", "By Löwdin's projections in the DFT code, Au1's d orbitals hold 9.61 electrons, and dxy + dx²−y² − (dxz + dyz)/2 − dz² is +0.02, with z along the axis of Vzz; Au2's d orbitals hold 9.61 electrons, and dxy + dx²−y² − (dxz + dyz)/2 − dz² is +0.02, with z along the axis of Vzz; Au3's d orbitals hold 9.61 electrons, and dxy + dx²−y² − (dxz + dyz)/2 − dz² is −0.03, with z along the axis of Vzz. These counts move charge from anions to cations, so they compare only between sites with like neighbours, and to about 0.03 electron. A positive imbalance makes Vzz more positive, but uneven p orbitals, which aren't counted, often outweigh it.", "The isomer shift is against a source in Pt, from the density at the nucleus by a straight line that is fitted to the measured shifts of 12 sites. It misses those by nearly a fifth of their range, so the shift isn't given as a value."]}, "run_times": {"this_property": ["r²SCAN single point with electric field gradients (10 atoms, 1,960 k-points): 3.5 min on 4 vCPUs (Intel Xeon).", "r²SCAN single point with electric field gradients on a coarser k-mesh as a check (10 atoms, 864 k-points): 61 s on 4 vCPUs (Intel Xeon).", "r²SCAN single point (10 atoms, 432 k-points): 34 s on 4 vCPUs (AMD EPYC).", "Together these used 20 vCPU-minutes."]}}